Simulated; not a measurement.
{"property": "formation energy and charge levels of a defect in a 2D semiconductor or insulator", "host": "monolayer PtSe₂ (1T)", "formula": "PtSe2", "defect": "an interstitial of Mn inside the layer", "symbol": "Mn_i", "series": ["Interstitials in monolayer PtSe₂, with what is put in changing", "Monolayers with Mn as an interstitial, with the host changing"], "method": "Plane-wave PAW DFT in our DFT code, on a free-standing monolayer that repeats only in its plane, with no symmetry and no vibrations. r²SCAN+rVV10 made 110 rough relaxations in a cell of 36 sites at one k-point, from different sites, remade bonds, random moves and net spins, and from the lowest neutral shapes among 120 relaxations in a learned potential. The search had no starts from the learned potential PET-MAD. In 3,051 other cases its starts gave a neutral form over 0.1 eV (4% of a typical gap) below the other first starts' in 1.0%, and such a form of another defect in 2.4%. That test covered only neutral states. r²SCAN+rVV10 relaxed the lowest few at each charge in the main cell of 75 sites at Γ, and HSE06, which has no dispersion here, relaxed the lowest few of those, and each charge's shape at the next. r²SCAN+rVV10 also tried HSE06's lowest. rev-vdW-DF2 relaxed only r²SCAN+rVV10's lowest, or failing that HSE06's. Each of these three functionals has its own lattice, which is held. Forces were brought under 0.025 eV/Å. The charges from −2 to +2 were tried. The screened hybrid is a single point on HSE06's structure. It is r²SCAN with a share of exact exchange that follows the sheet's calculated screening, from 6% at short range to 100% at long range. Spin–orbit coupling is only in the values that name it, which are single points with any moment along the normal. Each listed charge's lowest state in the main cell was tested by our DFT code's search for lower electronic states. A charged cell is corrected to a lone defect by our own form of the dielectric-slab correction (after Komsa and others, Phys. Rev. X 4, 031044), with r²SCAN+rVV10's static polarisabilities and the far atoms' potentials.", "lab_check_and_known_error": "This kind missed its lab check for levels, sites and ionisation energies, and passed it for the type of doping. The levels were measured by tunnelling in Mo and W dichalcogenides on substrates, while these sheets are free, and are themselves uncertain by 0.1 to 0.35 eV. With spin–orbit shifts added, HSE06's one-electron levels missed 21 measured depths by 0.30 eV on average (14% of the gap, against a mark of 10%), mostly by being shallower, and ordered 87% of clearly different pairs rightly. Its charge transition levels missed 12 by 0.29 eV (15%), the screened hybrid's by 0.27 (14%), and both ordered only 55% rightly. HSE06 had the measured type of doping in 24 of 26 cases, and the site, shape or spin in 10 of 14, some of them measured on thicker crystals, and two hosts' ionisation energies missed by 3% on average. Before doubtful measurements were set aside those were 25 of 29, 10 of 15 and, for three hosts, 6%. No formation energy was checked against a measurement. In r²SCAN+rVV10, and mostly in Mo and W dichalcogenides, a cell about twice as large moved formation energies and levels by 0.02 eV on average (under 1% of the mean energy or gap), though a shallow carrier's can move by 0.2. In that functional VASP repeated 49 formation energies to 0.02 eV on average (0.7% of their mean size), and 99 levels to under 0.01 eV (0.3% of the gap). In 59 cases from across this kind, a search with three times the starts found an HSE06 state that was over 0.1 eV lower (4% of a typical gap) at 10 of 195 charges, by up to 0.85 eV, though at none in a Mo or W dichalcogenide.", "definitions": "A defect counts as named while its guests stay near their sites and no other atom leaves its own by most of a bond. Other defects of the same atoms, such as swaps, weren't searched in full. Charge transition levels are thermodynamic, between the lowest shapes and spins found at each charge, and include the weakly screened energy of charging a sheet in vacuum. Of the band gaps, only the screened hybrid's and G₀W₀'s have that energy too, so a level just beyond another method's edge (a negative depth) can be inside a free sheet's gap. The screened hybrid's depths can be a few tenths of an eV too large, as its gap is mostly wider than G₀W₀'s and lacks spin–orbit coupling. A substrate or a dielectric would narrow the gap, and make donors and acceptors shallower. A carrier spreads over the cell if its mean weight on the outer half of the atoms is over 60% of that on all. A charge that is only such a carrier isn't counted, and a method that doesn't hold a charge has no value for its levels. A defect that is positive at mid-gap acts as a donor, and one that is negative as an acceptor, while a neutral one may still be a deep trap. There two charges are given where a level lies within 0.1 eV, and a neutral defect's spread carrier counts as given up. The screening length is 2π times the in-plane polarisability. One-electron levels are Kohn–Sham eigenvalues above that method's valence band, aligned by the far atoms with no charge correction. They're among the ten bands on either side of the last filled one, less those that spread over the cell. Without spin or spin–orbit coupling each holds two electrons. HSE06's solid reservoirs have r²SCAN+rVV10's cells, which are scaled to its own minimum unless they hold layers, chains or molecules. In a limit that is rich in one of the host's elements, the monolayer sets the other's, and no further compound is considered. A method in which the monolayer is unstable against its elements has no such limits. Heights count from the bent sheet, and nearest atoms are in Å from the defect's middle, with z along the normal. Moments are Hirshfeld's. A small v is a vacancy.", "notes": ["HSE06 suits metals poorly, so its formation energies that rest on metallic Pt are less sure, though the levels don't rest on that. In HSE06, r²SCAN+rVV10 and rev-vdW-DF2 that metal has a cohesion of about 4.9, 6.1 and 5.9 eV an atom.", "The functionals differ over magnetic metals, and HSE06 suits them least, so formation energies from metallic Mn are less sure, though the levels don't rest on that. In HSE06, r²SCAN+rVV10 and rev-vdW-DF2 that metal has 4.0, 2.8 and 0.5 μB, and a cohesion of 2.3, 3.3 and 4.0 eV an atom.", "Mn_i(+1) has another spin within 0.05 eV in HSE06, so its spin is undecided.", "Mn_i(-1) has another spin within 0.05 eV in HSE06, so its spin is undecided.", "In HSE06 the level to the charge +2 lies well inside the valence band, and isn't listed.", "In HSE06 the level to the charge -2 lies well inside the conduction band, and isn't listed.", "In HSE06 the charge +1 is stable over less than 0.15 eV, which is within the method's error."], "host_values": {"lattice_constants_Å": {"HSE06": [3.692], "r²SCAN+rVV10": [3.684], "rev-vdW-DF2": [3.719]}, "bonds_in_HSE06_Å": {"Pt–Se": [2.5]}, "band_gap_eV": {"HSE06": 1.98, "screened hybrid": 2.47, "r²SCAN+rVV10": 1.57, "rev-vdW-DF2": 1.3, "r²SCAN+rVV10 with spin–orbit coupling": 1.4, "G₀W₀ from r²SCAN, on HSE06's structure": 2.35}, "valence_band_from_the_vacuum_eV": {"HSE06": -6.13, "screened hybrid": -6.44, "r²SCAN+rVV10": -5.95, "rev-vdW-DF2": -5.86, "r²SCAN+rVV10 with spin–orbit coupling": -5.75}, "static_screening_length_in_r²SCAN+rVV10_Å": 45.9, "formation_energy_eV_per_formula_unit": {"HSE06": -1.55, "r²SCAN+rVV10": -1.06, "rev-vdW-DF2": -0.88}}, "formation_energy_when_neutral_eV": {"from α-Mn": {"HSE06": 0.29, "r²SCAN+rVV10": 0.63, "rev-vdW-DF2": 1.5}}, "energy_released_as_the_free_neutral_atom_joins_the_sheet_eV": {"HSE06": 1.96, "r²SCAN+rVV10": 2.71, "rev-vdW-DF2": 2.51}, "charge_with_the_Fermi_level_at_mid_gap": {"HSE06": "0", "screened hybrid": "0", "r²SCAN+rVV10": "0", "rev-vdW-DF2": "0"}, "charges_stable_within_the_gap": {"HSE06": [1, 0, -1], "screened hybrid": [1, 0, -1]}, "charge_transition_levels": [{"transition": "(+1/0)", "from_the_vacuum_eV": {"HSE06": -6.07, "screened hybrid": -5.98, "r²SCAN+rVV10": -5.88, "rev-vdW-DF2": -5.78, "r²SCAN+rVV10 with spin–orbit coupling": -5.86}, "above_the_valence_band_eV": {"HSE06": 0.06, "screened hybrid": 0.46, "r²SCAN+rVV10": 0.08, "rev-vdW-DF2": 0.08, "r²SCAN+rVV10 with spin–orbit coupling": -0.11}, "below_the_conduction_band_eV": {"HSE06": 1.92, "screened hybrid": 2.01, "r²SCAN+rVV10": 1.5, "rev-vdW-DF2": 1.22, "r²SCAN+rVV10 with spin–orbit coupling": 1.5}}, {"transition": "(0/-1)", "from_the_vacuum_eV": {"HSE06": -4.72, "screened hybrid": -4.74, "r²SCAN+rVV10": -4.69, "rev-vdW-DF2": -4.68, "r²SCAN+rVV10 with spin–orbit coupling": -4.69}, "above_the_valence_band_eV": {"HSE06": 1.41, "screened hybrid": 1.7, "r²SCAN+rVV10": 1.26, "rev-vdW-DF2": 1.18, "r²SCAN+rVV10 with spin–orbit coupling": 1.06}, "below_the_conduction_band_eV": {"HSE06": 0.56, "screened hybrid": 0.77, "r²SCAN+rVV10": 0.31, "rev-vdW-DF2": 0.12, "r²SCAN+rVV10 with spin–orbit coupling": 0.33}}], "agreement_of_the_methods": "HSE06, r²SCAN+rVV10 and rev-vdW-DF2 agree on the sign of the formation energy from the elements, and span 1.21 eV, or 81% of the largest. HSE06, screened hybrid, r²SCAN+rVV10 and rev-vdW-DF2 agree on its charge at mid-gap. From the vacuum, the 4 functionals' (+1/0) levels span 0.29 eV, or 15% of HSE06's gap. From the vacuum, the 4 functionals' (0/-1) levels span 0.06 eV, or 3% of HSE06's gap.", "states": [{"charge": 1, "method": "HSE06", "net_spin_μB": 4, "structure": "One Pt lies 1.50 Å along the normal and 0.19 Å sideways from a site of Pt, with 3 Se at 2.37 Å and 1 Mn at 2.64 Å. From it, that site's other neighbours are 3 Se at 3.78, 4.00 and 4.02 Å. One Mn lies 1.13 Å along the normal from a site of Pt, with 3 Se at 2.50 and 2.53 (×2) Å and 1 Pt at 2.64 Å.", "largest_moments_μB": ["Mn 4.53", "Se -0.08", "Se -0.07"], "Bader_charges_e": ["Pt -0.14", "Mn +1.14"], "one_electron_levels_in_the_gap_eV": {"HSE06": ["0.57: up, empty, 68% on Se, 28% on Pt", "1.07: up, empty, 56% on Se, 42% on Pt", "0.10: down, filled, 78% on Se, 21% on Pt", "1.08: down, empty, 56% on Se, 43% on Pt"], "r²SCAN+rVV10 with spin–orbit coupling": ["0.04: filled", "0.24: empty", "0.55 (×2): empty"]}, "charge_correction_eV": 0.73, "nearest_atoms": ["Pt -0.11 -0.06 -1.46", "Mn 0.05 0.03 1.17", "Se 0.20 -2.41 -1.48", "Se -2.00 1.38 -1.49", "Se 1.96 1.12 -1.41", "Se -2.09 -1.21 1.54", "Se 0.05 2.51 1.60", "Se 2.20 -1.22 1.61", "Pt 1.86 3.21 0.04", "Pt 3.71 0.00 0.04", "Pt -1.76 -3.16 -0.01", "Pt -3.62 0.06 -0.01", "Pt 1.94 -3.21 0.10", "Pt -1.81 3.28 0.10"], "next_states_found": [{"higher_by_eV": {"HSE06": 0.02}, "net_spin_μB": 4, "structure": "One Pt lies 1.17 Å along the normal and 0.45 Å sideways from a site of Pt, with 4 Se at 2.39 (×2), 2.48 and 2.51 Å and 1 Mn at 2.68 Å. From it, that site's other neighbours are 2 Se at 4.11 Å. One Mn lies 1.17 Å along the normal and 0.76 Å sideways from a site of Pt, with 4 Se at 2.45 (×2), 2.70 and 2.76 Å and 3 Pt at 2.68 and 3.23 (×2) Å. The sheet bends by 0.2 Å across the cell."}, {"higher_by_eV": {"HSE06": 0.04}, "net_spin_μB": 6, "structure": "One Pt lies 1.55 Å along the normal and 0.13 Å sideways from a site of Pt, with 3 Se at 2.37 Å and 1 Mn at 2.65 Å. From it, that site's other neighbours are 3 Se at 3.85 and 4.03 (×2) Å. One Mn lies 1.09 Å along the normal from a site of Pt, with 3 Se at 2.52 Å and 1 Pt at 2.65 Å."}]}, {"charge": 0, "method": "HSE06", "net_spin_μB": 5, "structure": "One Pt lies 1.43 Å along the normal and 0.30 Å sideways from a site of Pt, with 3 Se at 2.37 (×2) and 2.40 Å and 1 Mn at 2.61 Å. From it, that site's other neighbours are 3 Se at 3.62 and 4.00 (×2) Å. One Mn lies 1.16 Å along the normal from a site of Pt, with 3 Se at 2.52 Å and 1 Pt at 2.61 Å.", "largest_moments_μB": ["Mn 4.56", "Pt 0.11"], "Bader_charges_e": ["Pt -0.14", "Mn +1.13"], "one_electron_levels_in_the_gap_eV": {"HSE06": ["0.04: up, filled, 78% on Se, 13% on Pt, 9% on Mn", "0.26: up, filled, 76% on Se, 20% on Pt", "1.37: up, empty, 53% on Se, 46% on Pt", "0.19: down, filled, 77% on Se, 22% on Pt", "1.40: down, empty, 53% on Se, 46% on Pt"], "r²SCAN+rVV10 with spin–orbit coupling": ["0.04: filled", "0.12: filled", "0.23: filled", "0.78: empty", "0.83: empty"]}, "nearest_atoms": ["Pt 0.00 0.21 -1.39", "Mn 0.00 -0.11 1.20", "Se 2.24 0.97 -1.46", "Se -2.24 0.97 -1.46", "Se 0.00 -2.19 -1.37", "Se 0.00 2.38 1.51", "Se 2.18 -1.30 1.60", "Se -2.18 -1.30 1.60", "Pt 1.86 -3.22 0.03", "Pt -1.86 -3.22 0.03", "Pt -1.87 3.06 -0.03", "Pt 1.87 3.07 -0.03", "Pt -3.80 -0.10 0.11", "Pt 3.80 -0.10 0.11"], "next_states_found": [{"higher_by_eV": {"HSE06": 0.23}, "net_spin_μB": 3, "structure": "One Pt lies 1.66 Å along the normal from a site of Pt, with 3 Se at 2.40 Å and 1 Mn at 2.63 Å. From it, that site's other neighbours are 3 Se at 4.01 Å. One Mn lies 0.97 Å along the normal from a site of Pt, with 3 Se at 2.52 Å and 1 Pt at 2.63 Å. Its moments are opposed (a broken-symmetry state), so this isn't a true gap between multiplets."}]}, {"charge": -1, "method": "HSE06", "net_spin_μB": 6, "structure": "One Pt lies 1.59 Å along the normal and 0.24 Å sideways from a site of Pt, with 3 Se at 2.38 (×2) and 2.45 Å and 1 Mn at 2.57 Å. From it, that site's other neighbours are 3 Se at 3.76 and 4.05 (×2) Å. One Mn lies 0.96 Å along the normal from a site of Pt, with 3 Se at 2.52 Å and 1 Pt at 2.57 Å.", "largest_moments_μB": ["Mn 4.54", "Pt 0.53", "Se 0.21", "Se 0.06", "Se 0.06", "Se 0.05"], "Bader_charges_e": ["Pt -0.24", "Mn +1.14"], "one_electron_levels_in_the_gap_eV": {"HSE06": ["0.11: up, filled, 71% on Se, 16% on Pt, 13% on Mn", "0.52: up, filled, 67% on Se, 30% on Pt", "0.81: up, filled, 59% on Se, 39% on Pt", "0.01: down, filled, 80% on Se, 20% on Pt", "0.54: down, filled, 65% on Se, 34% on Pt", "1.81: down, empty, 52% on Se, 47% on Pt"], "r²SCAN+rVV10 with spin–orbit coupling": ["0.02: filled", "0.05: filled", "0.19: filled", "0.39: filled", "0.43: filled", "0.70: filled", "1.13: empty"]}, "charge_correction_eV": 0.77, "nearest_atoms": ["Pt -0.11 -0.06 -1.56", "Mn 0.11 0.06 1.00", "Se 0.21 -2.42 -1.48", "Se -1.99 1.39 -1.48", "Se 2.00 1.16 -1.35", "Se -2.02 -1.17 1.49", "Se 0.07 2.52 1.56", "Se 2.21 -1.20 1.56", "Pt 3.77 0.03 0.04", "Pt 1.91 3.25 0.04", "Pt -1.72 -3.16 -0.01", "Pt -3.60 0.09 -0.01", "Pt -1.78 3.33 0.07", "Pt 1.99 -3.20 0.07"], "next_states_found": [{"higher_by_eV": {"HSE06": 0.02}, "net_spin_μB": 4, "structure": "One Pt lies 1.59 Å along the normal and 0.24 Å sideways from a site of Pt, with 3 Se at 2.38 (×2) and 2.45 Å and 1 Mn at 2.57 Å. From it, that site's other neighbours are 3 Se at 3.77 and 4.05 (×2) Å. One Mn lies 0.96 Å along the normal from a site of Pt, with 3 Se at 2.52 Å and 1 Pt at 2.57 Å. Its moments are opposed (a broken-symmetry state), so this isn't a true gap between multiplets."}]}], "lowest_neutral_shapes_of_the_search": [{"method": "r²SCAN+rVV10, roughly, in the small cell", "above_the_lowest_eV": 0.0, "net_spin_μB": 5, "structure": "One Pt lies 1.45 Å along the normal and 0.27 Å sideways from a site of Pt, with 3 Se at 2.36 (×2) and 2.40 Å and 1 Mn at 2.57 Å. From it, that site's other neighbours are 3 Se at 3.67 and 3.95 (×2) Å. One Mn lies 1.11 Å along the normal from a site of Pt, with 3 Se at 2.47 Å and 1 Pt at 2.57 Å."}, {"method": "r²SCAN+rVV10, roughly, in the small cell", "above_the_lowest_eV": 0.17, "net_spin_μB": 3, "structure": "One Pt lies 1.59 Å along the normal from a site of Pt, with 3 Se at 2.39 Å and 1 Mn at 2.57 Å. From it, that site's other neighbours are 3 Se at 3.93 (×2) and 3.95 Å. One Mn lies 0.98 Å along the normal from a site of Pt, with 3 Se at 2.47 Å and 1 Pt at 2.57 Å."}, {"method": "r²SCAN+rVV10, roughly, in the small cell", "above_the_lowest_eV": 0.2, "net_spin_μB": 3, "structure": "One Pt lies 1.77 Å along the normal and 0.44 Å sideways from a site of Pt, with 3 Se at 2.38 (×2) and 2.53 Å and 1 Mn at 2.48 Å. From it, that site's other neighbours are 3 Se at 3.54 and 4.21 (×2) Å. One Mn lies 0.59 Å along the normal and 0.29 Å sideways from a site of Pt, with 4 Se at 2.44 (×2), 2.49 and 2.58 Å and 1 Pt at 2.48 Å."}, {"method": "r²SCAN+rVV10, roughly, in the small cell", "above_the_lowest_eV": 1.11, "net_spin_μB": 1, "structure": "One Pt lies 1.92 Å along the normal and 0.21 Å sideways from a site of Pt, with 3 Se at 2.40 (×2) and 2.44 Å and 1 Mn at 2.53 Å. From it, that site's other neighbours are 3 Se at 3.73, 4.19 and 4.31 Å. One Mn lies 0.54 Å along the normal and 0.35 Å sideways from a site of Pt, with 4 Se at 2.43, 2.45, 2.50 and 2.65 Å and 1 Pt at 2.53 Å."}], "run_times": ["r²SCAN+rVV10 single point in our DFT code (36 atoms): 16 s on 4 vCPUs (AMD EPYC).", "r²SCAN+rVV10 rough relaxations of the search, up to eight in turn, in our DFT code, 21 runs (37 atoms): 84 to 1,538 s each on 4 vCPUs (AMD EPYC 9755).", "relaxations with a learned potential, and not DFT (37 atoms): 5 s on one shared H100.", "r²SCAN+rVV10 single point in our DFT code, 7 runs (75 to 76 atoms): 33 to 231 s each on 16 vCPUs (AMD EPYC, AMD EPYC 9755, Intel Xeon 6975P-C).", "r²SCAN+rVV10 relaxation in our DFT code, 15 runs (76 atoms): 181 to 497 s each on 16 vCPUs (AMD EPYC 9755, Intel Xeon 6975P-C).", "HSE06 single point in our DFT code (75 atoms): 15 s on one H200.", "HSE06 relaxation in our DFT code, 20 runs (76 atoms): 15 to 27 s each on one H100.", "HSE06 search for a lower electronic state in our DFT code, 6 runs (76 atoms): 31 to 43 s each on one H100.", "r²SCAN+rVV10 search for a lower electronic state in our DFT code, 6 runs (76 atoms): 320 to 517 s each on 16 vCPUs (AMD EPYC 9755, Intel Xeon 6975P-C, Intel Xeon Platinum 8488C).", "screened hybrid single point in our DFT code (75 atoms): 23 s on one H200.", "screened hybrid single point with a search for a lower electronic state in our DFT code, 5 runs (76 atoms): 79 to 90 s each on one H100.", "rev-vdW-DF2 single point in our DFT code (75 atoms): 21 s on 16 vCPUs (AMD EPYC).", "rev-vdW-DF2 relaxation with a search for a lower electronic state in our DFT code, 5 runs (76 atoms): 202 to 256 s each on 16 vCPUs (AMD EPYC 9755, Intel Xeon 6975P-C, Intel Xeon Platinum 8488C).", "r²SCAN+rVV10 spin–orbit single point in our DFT code (75 atoms): 12 s on one H100.", "r²SCAN+rVV10 spin–orbit single point with a search for a lower electronic state in our DFT code, 5 runs (76 atoms): 34 to 49 s each on one H100."]}